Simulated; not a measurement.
{"formula": "Mg2Cd3Se5", "space_group": "I-4m2", "property": "point defect", "of": {"defect": "Se on Cd's site", "site": ["Cd", "2a", 0, 0, 0]}, "method": {"name": "r²SCAN+rVV10 supercell at one k-point, searched from several starting structures in PBEsol, corrected for its size, and set against HSE06's band edges", "program": "VASP 6.6.1, with our DFT code for the band edges and the permittivity, and pydefect 0.10.1 for the correction"}, "notes": ["Charges from +4 to −2 were calculated, in a supercell of 50 atoms whose images lie 9.6 Å apart. There, at one mean-value k-point, away from Γ, VASP relaxed 24 defect structures with PBEsol, and then, with r²SCAN+rVV10, the best at each charge that the defect held. A relaxation stops, often at its first step in the second functional, once it is predicted to gain under 4 meV more in the first or 8 meV in the second, and that gain is counted. One that runs out of steps may have up to 50 meV left. The size correction (after Kumagai and Oba) uses a static permittivity of 8.2 to 8.4 by axis. Of two sites it is on the one that is lowest at a charge of +4, by 0.18 eV in PBEsol. Its other charges were started only there, and on another site its levels may differ.", "The remaining notes are on the crystal's structure and ground state.", "The gap in r²SCAN+rVV10 is typically 20 to 30% too narrow, by our tests."], "caution": "Some of these results are doubtful; see the notes after them.", "structure": {"cell": {"a": 4.272, "c": 30.034}, "sites": [["Mg", "4e", 0, 0, 0.4008], ["Cd", "2a", 0, 0, 0], ["Cd", "4e", 0, 0, 0.1984], ["Se", "2c", 0, 0.5, 0.25], ["Se", "4f", 0, 0.5, 0.0518], ["Se", "4f", 0, 0.5, 0.6466]], "relaxed_in": "r²SCAN+rVV10", "starting_structure": "a calculated one, made by putting other elements into a structure from the Materials Project or the Crystallography Open Database and relaxing it with the learned potential PET-OMat"}, "values": {"host_band_gap_eV": 2.25, "stable_charges": [2, 1, 0, -2], "further_charges_may_be_stable": true, "transition_levels": [{"charges": "+2/+1", "above_valence_band_eV": 0.26, "below_conduction_band_eV": 2.0}, {"charges": "+1/0", "above_valence_band_eV": 0.64, "below_conduction_band_eV": 1.61}, {"charges": "0/-2", "above_valence_band_eV": 1.86, "below_conduction_band_eV": 0.39}], "formation_energy_with_fermi_level_at_valence_band_top_eV": {"+2": 0.8, "+1": 1.06, "0": 1.7, "-1": 3.58, "-2": 5.42}, "formation_energy_with_fermi_level_in_mid_gap_eV": 1.7, "growth_for_these_energies": {"favours_the_defect": "most", "chemical_potentials_from_elements_at_0_K_eV": {"Se": -0.07, "Cd": -1.39}, "in_equilibrium_with": ["the phases into which the crystal would decompose, in its place", "solid CdSe from the Materials Project", "solid MgSe from the Materials Project", "solid MgSe₂ from the Materials Project"]}, "opposite_growth": {"chemical_potentials_from_elements_at_0_K_eV": {"Se": -1.45, "Cd": 0.0}, "in_equilibrium_with": ["the phases into which the crystal would decompose, in its place", "elemental Cd", "solid CdSe from the Materials Project"], "adds_to_formation_energy_eV": 2.77}, "unpaired_electrons": {"+2": 0, "+1": 1, "0": 0, "-2": 0}, "capture_of_a_carrier": {"charge_before": 1, "captures": "electron", "zero_phonon_line_eV": 1.61, "relaxation_energy_eV": 0.62, "mean_phonon_energy_meV": 23, "huang_rhys_factor": null, "classical_barrier_to_nonradiative_capture_eV": 0.4, "emission_peak_if_radiative_eV": 0.99, "emission_width_at_300_K_eV": 0.43}}, "ground_state": {"method": "r²SCAN+rVV10", "program": "our DFT code", "energy_above_hull_meV_per_atom": 12, "magnetic_order": "none"}, "notes_on_the_results": {"notes": ["Aligned by the mean electrostatic potential, HSE06's valence-band top lies 0.30 eV below r²SCAN+rVV10's, and its conduction-band bottom 0.19 eV above r²SCAN+rVV10's, whose gap is 1.77 eV with the supercell's settings. Unless it is said below, a deep level stays put while those edges move, so its depth changes by that edge's shift.", "The level (0/−2) takes more than one electron at once, but there the charge −1 lies 0.02 eV higher, so near that a negative U isn't shown.", "At a charge of +2, it has 4 Se at 2.57 to 2.60 Å, where Cd had 4 Se at 2.64 Å. At a charge of +1, with one unpaired electron and 82% of the atoms' spin on two Se, it has 4 Se at 2.57 to 3.07 Å, where Cd had 4 Se at 2.64 Å, and lies 0.5 Å off the site. At a charge of 0, it has 3 Se at 2.58 to 2.61 Å, where Cd had 4 Se at 2.64 Å (of which 1 Se is now 3.47 Å away), and lies 0.9 Å off the site. At a charge of −2, it has 2 Se at 2.48 to 2.90 Å and 2 Mg at 2.67 Å, where Cd had 4 Se at 2.64 Å (of which 2 Se are now 3.70 Å away), and lies 1.7 Å off the site, and one Se atom has moved 1.1 Å away from the defect's site.", "These energies put the crystal 12 meV per atom above its competing phases of other formulas, which is within the functional's error, so it is taken as level with them, which narrows the chemical potentials' range or fixes them.", "At a charge of +1 the defect can capture an electron from the conduction-band bottom, which frees 1.61 eV. The atoms then move, by 11.9 amu^½ Å in mass-weighted distance, and give 0.62 eV to phonons, so the emission peaks at 0.99 eV. Of that relaxation, 0.10 eV is the correction for the cell's size, mostly for the ions' polarisation beyond it. The motion and its forces are only those within the cell. By the forces that set off that motion, the phonons' mean energy is 23 meV, and so the Huang–Rhys factor is 27. That makes the band 0.28 eV wide at half its height in the cold, and 0.43 eV at 300 K. The two states' parabolas cross 0.40 eV up, which is the classical barrier to capture without light. Any error in HSE06's gap passes into these energies. Stiff modes rule the phonons' mean energy, and far softer ones the atoms' motion, so that Huang–Rhys factor can't be trusted. In our tests in GaN, this method's emission peaks were 0.15 to 0.9 eV too low.", "That near the valence-band top, and at so high a charge, (+2/+1) may not lie in the gap at all, given the error of the correction for the cell's size.", "The level (+2/+1) lies inside r²SCAN's own valence band, and would leave the gap if it moved with that edge to HSE06's. Only the nearest neighbours are listed, so longer bonds may be left out."], "on_the_method": {"known_error": "This sort of defect wasn't checked systematically, but donors' levels deeper than 0.1 eV were 0.4 eV from measured ones on average, and anion vacancies' 0.6 eV; formation energies were 0.5 eV off for Schottky and Frenkel pairs, nearly all in halides, and a like calculation of neutral oxygen vacancies was 0.8 eV off."}}, "run_times": {"this_property": ["Our DFT code, r²SCAN single point, 2 runs (10 atoms): 13 s (49 k-points) and 19 s (144 k-points) on 4 vCPUs (AMD EPYC).", "Our DFT code, r²SCAN single point with band energies, 2 runs (10 atoms, 49 k-points): 12 s (bands at 3 k-points) and 20 s (bands at 33 k-points) on 4 vCPUs (AMD EPYC).", "Our DFT code, HSE06 single point (10 atoms, 49 k-points): 53 s on 16 vCPUs (AMD EPYC).", "Our DFT code, r²SCAN single point with band energies (10 atoms, 81 k-points, bands at 4 k-points): 10 s on 4 vCPUs (Intel Xeon 6975P-C).", "Our DFT code, r²SCAN DFPT Γ-point phonons, permittivity and Born charges with their ground state (10 atoms, 81 k-points, further k-points of its own for the field's response): 3.2 min on 4 vCPUs (Intel Xeon 6975P-C).", "pydefect, finite-size charge corrections, 24 runs: 2 to 3 s each on 4 vCPUs (AMD EPYC), summing to 56 s.", "Its runs, timed or not, include those on the perfect crystal, and any on an element, but not those behind its hull of competing phases."]}}